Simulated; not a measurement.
{"material": "amorphous SiO₂/largely crystalline HfO₂ with an oxide layer of 75% Y and 25% Ti", "family": "dipole layers between amorphous silica and largely crystalline hafnia", "design": {"dopant": "Ti", "codopant": "Y", "share": 75}, "added_cations_1e14_per_cm2": {"Ti": 1.81, "Y": 5.44}, "method": "Learned potentials made this structure. NEP89 quenched the two films, and PET-MAD relaxed them, and then, with every mass set to 25 u, melted the middle of the stack at 5000 K, held it at 3200 K for 4.5 ps, cooled it to 1400 K in 9 ps and then to 100 K, and relaxed it. r²SCAN at 500 eV (PAW, Γ point, dipole correction) then relaxed it for up to 12 steps, towards 0.12 eV/Å. Atoms tagged 0 stayed where the potentials put them, and those tagged 2 moved as one body. The undoped stacks' and crystalline oxides' values were calculated beforehand in the DFT code, with the same PAW files. A threshold shift is the vacuum step of a blank, which is the same stack with a layer of HfO₂, less this stack's.", "check_against_measurements": "This method missed its check: for six elements, differences between mean shifts were 0.32 V off, where 0.25 was allowed and predicting no change gives 0.44. That supports a large change's direction, and not its size. The other quantities are unchecked. Measured with Ti alone, in other stacks: about +0.25 V for 1 nm of its oxide (Maeng et al., Applied Physics Letters 96, 082905, 2010). Measured with Y alone, in other stacks: −0.14 V for 0.1 nm of its oxide, and −0.22 V for 0.7 nm (Zheng et al., IEEE Transactions on Electron Devices, 2022).", "limits": "There is no silicon channel, gate metal or fixed charge, and the layer was put at the interface by hand. The potentials have no explicit long-range electrostatics. PET-MAD's energies favour large dipoles more than r²SCAN's do, so it probably exaggerates differences between layers. The slab's free faces can set its gap. The melt's height is fixed by an assumed volume for each oxide, which the added thickness mostly repeats.", "note": "This is one small glass. Its step scatters from glass to glass by 0.6 to 1.2 V, depending on the layer, so only the mean of many is a prediction. A state's shares are as the DFT code divides it among the atoms, and another division would give other shares.", "zero_of_the_shifts": "The blank only adds HfO₂ to HfO₂, which should shift nothing, yet its vacuum step lies 0.26 ± 0.05 V from that of the stack with no layer, for an unknown cause. So the zero of these shifts is unsure by about that much, and those from the blank were mostly more negative than the measured ones. This layer's mean shift is negative from the blank and positive from the stack with no layer, so the calculation doesn't show which way it moves a threshold.", "threshold_shift_of_all_cells_V": {"mean": -0.217, "standard_error": 0.07, "cells": 128, "mean_from_the_stack_with_no_layer": 0.047}, "r2SCAN": {"vacuum_step_hafnia_less_silica_eV": -0.189, "slab_gap_eV": 3.372, "highest_filled_state_shares": {"O": 0.96, "Si": 0.0, "Hf": 0.04, "Y": 0.0, "Ti": 0.0}, "lowest_empty_state_shares": {"O": 0.24, "Si": 0.0, "Hf": 0.05, "Y": 0.01, "Ti": 0.7}, "threshold_shift_V": -1.15, "largest_force_left_eV_per_angstrom": 0.113, "dopants": {"Ti": {"effective_coordination_number": 4.08, "oxygen_bond_angstrom": 1.836, "share_of_its_oxygens_on_Si": 0.5, "share_of_its_oxygens_on_Hf": 0.5}, "Y": {"effective_coordination_number": 5.07, "oxygen_bond_angstrom": 2.251, "share_of_its_oxygens_on_Si": 0.32, "share_of_its_oxygens_on_Hf": 0.72}}, "Si_O_Si_bridges": 42, "oxygens_on_one_Si": 12, "O_O_bonds": 0}, "structure_from_the_learned_potentials": {"cell_angstrom": [10.5, 10.5, 29.0], "elements": "O Si O O O O Si O O O Si O O O Si O O Si O Si O Si O O O Si O Si Si O Si Si O O O O Si O O O O O Si O O O O O Si Si Si Si O O O O O O O O Si O O Si Si Si O O Si O Si O Hf O O O Hf Hf Hf O O O Hf Hf O O O Hf Hf O O Hf O O O O Hf O O Hf Hf Hf O O O O O O Hf O Hf O O O O O Hf O Hf Hf O Hf O Hf O O O O O O Hf O Hf O O O O O Hf Hf O O O O O O Y O O O Ti Y O O O O Y O Ti Y O Y O Y O", "tags": "101011110110010110111010100010111101110000100001001010100100000101101100222222211122122112121111122112221122211121212121212121212211221212111211111111111111111111111", "positions_angstrom": [[9.362, 4.286, 12.229], [9.276, 6.598, 8.764], [2.123, 10.192, 13.927], [2.996, 5.014, 5.047], [8.087, 3.611, 9.979], [8.011, 10.217, 12.554], [9.918, 7.699, 13.816], [0.026, 0.674, 12.687], [1.563, 6.036, 6.778], [6.459, 7.65, 11.115], [9.156, 3.68, 13.749], [9.256, 2.443, 7.332], [2.486, 1.594, 8.771], [0.983, 1.149, 16.95], [8.118, 1.306, 7.221], [8.845, 1.306, 10.794], [3.976, 2.52, 12.175], [5.619, 5.34, 8.318], [1.88, 10.038, 11.158], [3.378, 9.658, 10.579], [8.351, 7.779, 13.422], [3.418, 9.474, 7.301], [8.563, 2.186, 13.423], [8.483, 7.932, 8.246], [4.503, 0.181, 11.075], [4.455, 5.193, 5.75], [5.246, 6.572, 5.388], [1.819, 4.564, 6.114], [5.105, 1.361, 11.999], [4.248, 5.209, 7.408], [1.172, 10.033, 12.656], [1.777, 2.863, 9.54], [0.179, 8.651, 12.69], [8.869, 6.191, 10.297], [0.328, 7.123, 8.71], [4.58, 6.042, 12.239], [8.988, 1.004, 12.406], [2.913, 3.941, 10.098], [0.644, 3.569, 8.619], [4.739, 2.2, 7.464], [10.146, 8.079, 6.336], [4.772, 8.794, 6.725], [3.828, 7.37, 12.809], [6.522, 4.073, 7.799], [7.016, 1.912, 6.187], [3.622, 9.763, 8.904], [6.17, 6.789, 7.846], [6.303, 1.996, 11.056], [5.922, 2.996, 6.708], [5.887, 7.631, 6.472], [7.579, 2.044, 10.084], [8.675, 8.676, 6.82], [8.954, 0.787, 18.363], [8.685, 10.321, 6.869], [1.416, 2.418, 11.073], [0.257, 4.085, 6.011], [2.465, 3.141, 6.636], [2.829, 8.037, 16.92], [2.119, 8.528, 7.154], [7.323, 1.287, 8.635], [10.026, 3.853, 7.465], [3.101, 0.407, 6.568], [5.366, 3.873, 5.448], [5.848, 6.16, 11.268], [0.922, 7.451, 7.217], [8.348, 4.755, 11.093], [7.024, 5.208, 11.863], [9.201, 5.213, 7.865], [2.7, 3.336, 11.646], [5.44, 5.418, 9.88], [3.167, 1.871, 7.316], [7.318, 8.254, 5.982], [9.769, 2.463, 22.423], [8.414, 9.467, 23.884], [3.164, 5.963, 23.894], [8.414, 5.962, 23.885], [9.782, 5.962, 22.417], [7.113, 4.21, 23.523], [9.782, 9.464, 22.415], [0.037, 9.019, 17.772], [5.542, 0.79, 13.419], [2.426, 9.888, 18.91], [1.867, 7.712, 23.524], [7.119, 7.713, 23.515], [4.151, 1.313, 17.651], [8.356, 0.727, 21.933], [5.964, 2.465, 23.952], [4.771, 7.547, 16.123], [9.952, 7.734, 19.465], [3.106, 4.205, 21.943], [0.636, 4.077, 18.82], [1.86, 0.715, 23.531], [7.234, 5.55, 19.772], [4.485, 9.3, 20.301], [9.78, 5.928, 20.353], [6.816, 7.439, 16.079], [3.926, 0.744, 19.553], [0.712, 2.463, 23.953], [5.635, 4.21, 22.139], [8.958, 4.245, 19.536], [5.596, 4.362, 19.572], [4.53, 5.963, 22.421], [0.386, 4.21, 22.14], [5.974, 5.968, 23.943], [8.784, 3.744, 17.452], [9.578, 2.473, 20.35], [3.118, 7.715, 21.939], [5.634, 0.717, 22.139], [4.518, 2.464, 22.43], [8.049, 8.368, 18.773], [0.439, 0.313, 18.676], [4.617, 6.02, 20.311], [5.975, 9.461, 23.945], [4.315, 5.596, 15.782], [5.645, 7.714, 22.127], [4.419, 2.644, 20.322], [7.113, 0.716, 23.522], [6.134, 2.722, 16.103], [4.529, 9.465, 22.423], [8.446, 8.303, 16.776], [3.156, 2.466, 23.912], [3.228, 8.074, 19.107], [8.357, 4.204, 21.935], [2.252, 3.659, 19.867], [0.723, 5.966, 23.948], [10.059, 9.581, 20.305], [3.163, 9.466, 23.895], [1.963, 1.77, 19.606], [0.386, 0.717, 22.14], [3.105, 0.727, 21.944], [4.288, 3.819, 16.572], [6.042, 4.703, 17.608], [1.861, 4.21, 23.53], [8.406, 2.465, 23.903], [1.398, 5.493, 15.951], [0.397, 7.714, 22.13], [4.989, 7.674, 18.188], [8.369, 7.715, 21.93], [7.892, 1.167, 19.92], [0.968, 7.223, 16.89], [10.161, 8.056, 15.386], [0.722, 9.46, 23.946], [1.442, 7.115, 18.986], [4.942, 9.756, 15.934], [7.167, 2.997, 19.627], [7.766, 9.977, 15.927], [2.861, 0.546, 15.833], [0.083, 3.674, 14.507], [2.492, 6.887, 13.603], [4.793, 8.012, 13.959], [7.352, 4.074, 16.409], [6.232, 0.656, 17.033], [3.618, 8.259, 11.43], [3.564, 4.186, 18.448], [10.448, 6.202, 13.55], [2.777, 2.835, 15.768], [6.38, 7.56, 19.905], [8.068, 4.4, 14.743], [1.477, 5.395, 14.042], [6.497, 9.488, 14.135], [6.144, 0.472, 19.222], [8.37, 8.424, 11.387], [2.225, 4.319, 12.804], [0.665, 3.342, 16.616], [9.636, 6.663, 17.642]]}, "structure_after_r2SCAN": {"cell_angstrom": [10.5, 10.5, 29.0], "elements": "O Si O O O O Si O O O Si O O O Si O O Si O Si O Si O O O Si O Si Si O Si Si O O O O Si O O O O O Si O O O O O Si Si Si Si O O O O O O O O Si O O Si Si Si O O Si O Si O Hf O O O Hf Hf Hf O O O Hf Hf O O O Hf Hf O O Hf O O O O Hf O O Hf Hf Hf O O O O O O Hf O Hf O O O O O Hf O Hf Hf O Hf O Hf O O O O O O Hf O Hf O O O O O Hf Hf O O O O O O Y O O O Ti Y O O O O Y O Ti Y O Y O Y O", "tags": "101011110110010110111010100010111101110000100001001010100100000101101100222222211122122112121111122112221122211121212121212121212211221212111211111111111111111111111", "positions_angstrom": [[9.436, 4.289, 12.029], [9.276, 6.598, 8.764], [2.221, 10.243, 13.698], [2.996, 5.014, 5.047], [8.015, 3.697, 9.892], [8.012, 10.33, 12.338], [9.983, 7.772, 13.553], [0.045, 0.74, 12.628], [1.563, 6.036, 6.778], [6.455, 7.691, 11.026], [9.258, 3.763, 13.572], [9.256, 2.443, 7.332], [2.486, 1.594, 8.771], [1.238, 1.287, 16.591], [8.118, 1.306, 7.221], [8.937, 1.465, 10.702], [4.049, 2.641, 12.116], [5.619, 5.34, 8.318], [1.868, 10.16, 10.991], [3.379, 9.74, 10.536], [8.412, 7.88, 13.187], [3.418, 9.474, 7.301], [8.604, 2.271, 13.338], [8.483, 7.932, 8.246], [4.495, 0.266, 11.051], [4.455, 5.193, 5.75], [5.246, 6.572, 5.388], [1.819, 4.564, 6.114], [5.13, 1.439, 11.963], [4.248, 5.209, 7.408], [1.194, 10.111, 12.494], [1.797, 2.879, 9.522], [0.215, 8.736, 12.432], [8.84, 6.239, 10.273], [0.328, 7.123, 8.71], [4.578, 6.134, 12.193], [9.027, 1.097, 12.307], [2.968, 3.958, 9.975], [0.644, 3.569, 8.619], [4.739, 2.2, 7.464], [10.146, 8.079, 6.336], [4.772, 8.794, 6.725], [3.824, 7.483, 12.708], [6.522, 4.073, 7.799], [7.016, 1.912, 6.187], [3.622, 9.763, 8.904], [6.17, 6.789, 7.846], [6.352, 2.02, 11.03], [5.922, 2.996, 6.708], [5.887, 7.631, 6.472], [7.602, 2.114, 10.043], [8.675, 8.676, 6.82], [9.194, 1.066, 17.971], [8.685, 10.321, 6.869], [1.487, 2.497, 11.075], [0.257, 4.085, 6.011], [2.465, 3.141, 6.636], [2.986, 8.159, 16.673], [2.119, 8.528, 7.154], [7.323, 1.287, 8.635], [10.026, 3.853, 7.465], [3.101, 0.407, 6.568], [5.366, 3.873, 5.448], [5.857, 6.207, 11.243], [0.922, 7.451, 7.217], [8.324, 4.803, 11.03], [7.028, 5.251, 11.843], [9.201, 5.213, 7.865], [2.785, 3.442, 11.556], [5.444, 5.426, 9.875], [3.167, 1.871, 7.316], [7.318, 8.254, 5.982], [9.956, 2.735, 22.058], [8.601, 9.739, 23.518], [3.35, 6.234, 23.528], [8.6, 6.234, 23.52], [9.968, 6.234, 22.051], [7.299, 4.482, 23.157], [9.968, 9.736, 22.049], [0.215, 9.213, 17.444], [5.532, 0.889, 13.399], [2.631, 10.091, 18.602], [2.054, 7.984, 23.158], [7.305, 7.985, 23.149], [4.352, 1.569, 17.283], [8.542, 0.999, 21.568], [6.151, 2.737, 23.586], [4.896, 7.708, 15.904], [10.112, 7.994, 19.168], [3.292, 4.477, 21.577], [0.823, 4.329, 18.492], [2.046, 0.987, 23.165], [7.4, 5.819, 19.42], [4.709, 9.554, 19.951], [9.952, 6.18, 20.017], [6.96, 7.669, 15.751], [4.136, 0.987, 19.174], [0.898, 2.735, 23.587], [5.821, 4.482, 21.773], [9.13, 4.521, 19.189], [5.779, 4.618, 19.231], [4.716, 6.235, 22.055], [0.572, 4.482, 21.775], [6.16, 6.24, 23.578], [8.967, 3.969, 17.121], [9.759, 2.748, 19.987], [3.305, 7.987, 21.574], [5.82, 0.989, 21.773], [4.704, 2.736, 22.064], [8.219, 8.656, 18.45], [0.672, 0.505, 18.32], [4.763, 6.286, 19.957], [6.162, 9.733, 23.579], [4.432, 5.785, 15.456], [5.831, 7.986, 21.761], [4.598, 2.891, 19.956], [7.299, 0.988, 23.157], [6.3, 2.962, 15.795], [4.716, 9.736, 22.057], [8.605, 8.5, 16.47], [3.342, 2.738, 23.546], [3.414, 8.262, 18.864], [8.543, 4.476, 21.569], [2.435, 3.898, 19.528], [0.909, 6.238, 23.582], [10.217, 9.872, 19.948], [3.35, 9.738, 23.529], [2.161, 2.014, 19.201], [0.572, 0.989, 21.774], [3.291, 0.998, 21.579], [4.442, 4.016, 16.241], [6.189, 4.974, 17.269], [2.047, 4.482, 23.164], [8.592, 2.737, 23.537], [1.471, 5.624, 15.736], [0.583, 7.986, 21.765], [5.162, 7.874, 17.916], [8.556, 7.987, 21.564], [8.129, 1.423, 19.532], [1.127, 7.395, 16.636], [10.277, 8.158, 15.1], [0.908, 9.732, 23.581], [1.592, 7.359, 18.721], [5.106, 9.899, 15.734], [7.348, 3.25, 19.251], [7.949, 10.168, 15.605], [3.11, 0.754, 15.464], [0.196, 3.765, 14.286], [2.477, 7.07, 13.502], [4.824, 8.182, 13.772], [7.51, 4.312, 16.131], [6.443, 0.891, 16.678], [3.593, 8.323, 11.317], [3.729, 4.428, 18.103], [10.481, 6.273, 13.277], [2.938, 3.044, 15.419], [6.57, 7.842, 19.578], [8.197, 4.621, 14.459], [1.515, 5.523, 13.859], [6.597, 9.539, 13.958], [6.361, 0.732, 18.854], [8.341, 8.532, 11.175], [2.33, 4.515, 12.616], [0.838, 3.46, 16.369], [9.772, 6.871, 17.392]]}, "run_times": ["melt and quench of 2 cells with the learned potential PET-MAD, 64 runs (165 atoms): 2,120 to 9,281 s each on 4 vCPUs (AMD EPYC, Intel Xeon).", "r²SCAN relaxation, 128 runs (165 atoms): 113 to 1,138 s each on 16 vCPUs (AMD EPYC, Intel Xeon).", "HSE06 single point, 4 runs (165 atoms): 720 to 931 s each on 16 vCPUs (Intel Xeon)."]}